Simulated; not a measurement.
{"formula": "AuSb4Te7", "space_group": "P-3m1", "property": "Mössbauer parameters", "of": {"nucleus": "197Au"}, "method": {"name": "r²SCAN+rVV10", "program": "dft", "known_error": "Those of linear gold(I) were 11 to 38% too small, and those of square-planar gold(III) up to 1.9 mm/s off, most of all where the measured one is near zero."}, "notes": ["Spin–orbit coupling is left out, which can move the gradients at and beside Au, Sb and Te. In our tests it moved some heavy elements' by next to nothing, and Bi's in Bi₂Se₃ by over half."], "structure": {"cell": {"a": 4.256, "c": 23.695}, "sites": [["Au", "1a", 0, 0, 0], ["Sb", "2d", "1/3", "2/3", 0.1459], ["Sb", "2d", "1/3", "2/3", 0.416], ["Te", "1b", 0, 0, 0.5], ["Te", "2c", 0, 0, 0.2182], ["Te", "2d", "1/3", "2/3", 0.6563], ["Te", "2d", "1/3", "2/3", 0.935]], "relaxed_in": "r²SCAN+rVV10", "starting_structure": "a calculated one from the Alexandria database"}, "values": {"sites": {"Au": {"isomer_shift_mm_per_s": null, "quadrupole_splitting_mm_per_s": 0.25, "Vzz_1e21_V_per_m2": 2.39, "asymmetry": 0, "Vzz_axis": "along c"}}}, "ground_state": {"method": "r²SCAN+rVV10", "program": "dft", "energy_above_hull_meV_per_atom": 22, "magnetic_order": "none"}, "notes_on_the_results": {"notes": ["The parameters are for atoms at rest. Velocities are for the γ ray of 77.3 keV. The splitting has the sign of eQVzz, for the ground level's tabulated quadrupole moment Q of +547 mb (Stone, IAEA, INDC(NDS)-0833, 2021).", "At Au the isomer shift comes out as −0.37 mm/s.", "At Au, a coarser mesh of k-points changes the quadrupole splitting by 0.02 mm/s.", "By Löwdin's projections in the DFT code, Au's d orbitals hold 9.71 electrons, and dxy + dx²−y² − (dxz + dyz)/2 − dz² is −0.02, with z along the axis of Vzz. These counts move charge from anions to cations, so they compare only between sites with like neighbours, and to about 0.03 electron. A positive imbalance makes Vzz more positive, but uneven p orbitals, which aren't counted, often outweigh it.", "The isomer shift is against a source in Pt, from the density at the nucleus by a straight line that is fitted to the measured shifts of 12 sites. It misses those by nearly a fifth of their range, so the shift isn't given as a value."]}, "run_times": {"this_property": ["r²SCAN+rVV10 single point with electric field gradients (12 atoms, 576 k-points): 2.5 min on 4 vCPUs (Intel Xeon).", "r²SCAN+rVV10 single point with electric field gradients on a coarser k-mesh as a check (12 atoms, 288 k-points): 49 s on 4 vCPUs (Intel Xeon).", "r²SCAN+rVV10 single point (12 atoms, 288 k-points): 16 s on 16 vCPUs (AMD EPYC).", "Together these used 17 vCPU-minutes."]}}